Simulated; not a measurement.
{"formula": "RbTcCl6", "space_group": "R-3m", "property": "electric field gradients and quadrupole couplings", "method": {"name": "r²SCAN+rVV10", "program": "dft", "known_error": "In our tests on 74 crystals, none a known magnet or with a U, 83 quadrupole couplings lay typically 10% from the measured ones, but small ones can be far off, and in four salts with nearly degenerate d orbitals Fe's Mössbauer splittings were mostly 1.6 to 3 times too large."}, "notes": ["The gradients are for atoms at rest. Vzz is the tensor's principal value of largest size. A coupling is the size of eQVzz/h, for the isotope's tabulated quadrupole moment Q (Stone, IAEA, INDC(NDS)-0833, 2021).", "The gradients are those of the magnetic state, whose order, uneven filling of the orbitals or slight distortion can give a site a gradient or an asymmetry that the structure's symmetry forbids. Where it makes a site's atoms differ, the largest is given. An NQR line leaves out the hyperfine field of that order, which would split it.", "The remaining notes are on the crystal's structure and ground state.", "Without a U, r²SCAN+rVV10 can turn an insulating oxide or halide with moments into a metal.", "r²SCAN+rVV10 can give a metal moments that are too large, or that the real one lacks, and can choose the wrong order."], "caution": "Some of these results are doubtful; see the notes after them.", "values": {"sites": {"Rb": {"Vzz_1e21_V_per_m2": -0.49, "asymmetry": 0.0, "isotope": "87Rb", "quadrupole_coupling_size_MHz": 1.57, "highest_NQR_line_MHz": 0.785}, "Tc": {"Vzz_1e21_V_per_m2": -5.2, "asymmetry": 0.0, "isotope": "99Tc", "quadrupole_coupling_size_MHz": 16.2, "highest_NQR_line_MHz": 2.7}, "Cl": {"Vzz_1e21_V_per_m2": 13.6, "asymmetry": 0.34, "Vzz_axis": "towards a neighbouring Tc", "isotope": "35Cl", "quadrupole_coupling_size_MHz": 26.8, "highest_NQR_line_MHz": 13.6}}}, "structure": {"cell": {"a": 9.231, "c": 8.499}, "sites": [["Rb", "3a", 0, 0, 0], ["Tc", "3b", 0, 0, 0.5], ["Cl", "18h", 0.1181, 0.8819, 0.658]], "relaxed_in": "r²SCAN+rVV10", "starting_structure": "a calculated one from the Alexandria database"}, "ground_state": {"method": "r²SCAN+rVV10", "program": "dft", "energy_above_hull_meV_per_atom": 53, "magnetic_order": "ferromagnetic"}, "notes_on_the_results": {"notes": ["By Löwdin's projections, Cl's p orbital along the axis of Vzz holds 1.64 electrons, and the two across it 1.86 each on average. These counts move charge from anions to cations, so they compare only between sites with like neighbours, and to about 0.03 electron. In our tests such counts followed large changes of a gradient, but not always those of about 10%.", "At Rb and Tc, a coarser mesh of k-points may change the gradient by up to a quarter, or by 0.04 × 10²¹ V/m² where it is small.", "The remaining notes are on the crystal's structure and ground state.", "The Tc ions lie on a symmetry axis and, by a rough count from the net moment, may have their d level partly filled. Uniform strains that split it led to no clearly lower state, but no run started from a Jahn–Teller distortion that alternates from ion to ion. So r²SCAN+rVV10 could have missed a gap that needs such a distortion, or an order of the orbitals or charges."]}, "run_times": {"this_property": ["r²SCAN+rVV10 single point with electric field gradients, 2 runs (8 atoms, spin-polarised): 29 s (1,024 k-points) and 53 s (2,200 k-points) on 16 vCPUs (Intel Xeon).", "r²SCAN+rVV10 single point (8 atoms, 8×8×8 k-mesh, spin-polarised): 29 s on 16 vCPUs (Intel Xeon).", "Together these used 30 vCPU-minutes."]}}